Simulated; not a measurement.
{"series": "Core levels of the products of the adsorption of the compounds M(NMe2)4 on 4H-SiC(0001), with one OH on each top Si atom", "what_changes": "the central atom M", "about": "These values are gathered from the members' own records, and the series may have further members that aren't given here. A pair of members is compared in the methods that have both. The methods disagree on it if two put it in opposite orders, each by more than any stated margin, and it's otherwise too close to tell if one is within that margin. Signs are counted likewise. A percentage is null where the mean size is within the margin. Agreement between methods doesn't show that they're right.", "quantities": [{"quantity": "shift of the named atom's line from the free molecule's, in eV", "methods_and_checks": ["Plane-wave PAW DFT in VASP 6.6.1, as the difference of total energies with and without a core hole, corrected on a surface for the hole's periodic images. Each functional takes the same structure, which r²SCAN+rVV10 in our DFT code relaxed, mostly from a learned potential's proposal. Each element's binding energies are tied to one measured line, so the functionals' agreement on their size shows little, and it's their changes between members that test them. The runs have a frozen core, and on our test molecules r²SCAN's 2p shifts of Al, Si, P and S were on average 6 to 7% larger than all-electron PySCF's, by up to 0.6 eV, and some metals' were off by as large a share or more. A small shift whose initial- and final-state parts nearly cancel can be off by a larger one. A member with unlike atoms of an element gives the sort that its note names. Unless the quantity names an element, that atom can be of another element from one member to the next, as the one that binds comes first. Outside metals each face has its own zero, its vacuum level, so a change of binding energy between faces includes that of their potentials, and spectra wouldn't show it as it stands. Members can differ in their site and coverage, and their own records have the known errors."], "members": [{"member": "Zr(NMe2)4", "note": "3d5/2 of Zr in C8H26N4Zr, bonded to 4 N, and to 3 O of the surface; counted from free Zr(NMe2)4's Zr bonded to 4 N; its sort is unchecked against measurements", "r²SCAN": 0.92, "HSE06": 0.99, "PBEsol": 0.81}, {"member": "Hf(NMe2)4", "note": "4f7/2 of Hf in C8H25HfN4, bonded to 4 N, and to O of the surface; counted from free Hf(NMe2)4's Hf bonded to 4 N; its sort is unchecked against measurements", "r²SCAN": 0.63, "HSE06": 0.68, "PBEsol": 0.56}], "agreement": {"margin": 0.1, "all methods": {"on_each_member's_sign": {"agree": 2, "disagree": 0}, "on_each_pair's_order": {"agree": 1, "disagree": 0}}, "HSE06 against r²SCAN": {"on_each_member's_sign": {"agree": 2, "disagree": 0}, "on_each_pair's_order": {"agree": 1, "disagree": 0}, "mean_difference": 0.06, "mean_absolute_difference_as_percent_of_the_mean_size": 7.7, "mean_absolute_difference_in_changes_between_members_as_percent_of_their_mean_size": 6.9}, "PBEsol against r²SCAN": {"on_each_member's_sign": {"agree": 2, "disagree": 0}, "on_each_pair's_order": {"agree": 1, "disagree": 0}, "mean_difference": -0.09, "mean_absolute_difference_as_percent_of_the_mean_size": 11.6, "mean_absolute_difference_in_changes_between_members_as_percent_of_their_mean_size": 13.8}}}, {"quantity": "N 1s binding energy from the clean face's vacuum level, in eV", "methods_and_checks": ["Plane-wave PAW DFT in VASP 6.6.1, as the difference of total energies with and without a core hole, corrected on a surface for the hole's periodic images. Each functional takes the same structure, which r²SCAN+rVV10 in our DFT code relaxed, mostly from a learned potential's proposal. Each element's binding energies are tied to one measured line, so the functionals' agreement on their size shows little, and it's their changes between members that test them. The runs have a frozen core, and on our test molecules r²SCAN's 2p shifts of Al, Si, P and S were on average 6 to 7% larger than all-electron PySCF's, by up to 0.6 eV, and some metals' were off by as large a share or more. A small shift whose initial- and final-state parts nearly cancel can be off by a larger one. A member with unlike atoms of an element gives the sort that its note names. Unless the quantity names an element, that atom can be of another element from one member to the next, as the one that binds comes first. Outside metals each face has its own zero, its vacuum level, so a change of binding energy between faces includes that of their potentials, and spectra wouldn't show it as it stands. Members can differ in their site and coverage, and their own records have the known errors."], "members": [{"member": "Zr(NMe2)4", "note": "1s of N in C8H26N4Zr, bonded to H, 2 C and Zr; its sort is unchecked against measurements", "r²SCAN": 403.83, "HSE06": 403.93, "PBEsol": 403.88}, {"member": "Hf(NMe2)4", "note": "1s of N in C8H25HfN4, bonded to H, 2 C and Hf; its sort is unchecked against measurements", "r²SCAN": 404.96, "HSE06": 405.08, "PBEsol": 405.0}], "agreement": {"margin": 0.1, "all methods": {"on_each_member's_sign": {"agree": 2, "disagree": 0}, "on_each_pair's_order": {"agree": 1, "disagree": 0}}, "HSE06 against r²SCAN": {"on_each_member's_sign": {"agree": 2, "disagree": 0}, "on_each_pair's_order": {"agree": 1, "disagree": 0}, "mean_difference": 0.11, "mean_absolute_difference_as_percent_of_the_mean_size": 0.0, "mean_absolute_difference_in_changes_between_members_as_percent_of_their_mean_size": 1.8}, "PBEsol against r²SCAN": {"on_each_member's_sign": {"agree": 2, "disagree": 0}, "on_each_pair's_order": {"agree": 1, "disagree": 0}, "mean_difference": 0.045, "mean_absolute_difference_as_percent_of_the_mean_size": 0.0, "mean_absolute_difference_in_changes_between_members_as_percent_of_their_mean_size": 0.9}}}, {"quantity": "C 1s binding energy from the clean face's vacuum level, in eV", "methods_and_checks": ["Plane-wave PAW DFT in VASP 6.6.1, as the difference of total energies with and without a core hole, corrected on a surface for the hole's periodic images. Each functional takes the same structure, which r²SCAN+rVV10 in our DFT code relaxed, mostly from a learned potential's proposal. Each element's binding energies are tied to one measured line, so the functionals' agreement on their size shows little, and it's their changes between members that test them. The runs have a frozen core, and on our test molecules r²SCAN's 2p shifts of Al, Si, P and S were on average 6 to 7% larger than all-electron PySCF's, by up to 0.6 eV, and some metals' were off by as large a share or more. A small shift whose initial- and final-state parts nearly cancel can be off by a larger one. A member with unlike atoms of an element gives the sort that its note names. Unless the quantity names an element, that atom can be of another element from one member to the next, as the one that binds comes first. Outside metals each face has its own zero, its vacuum level, so a change of binding energy between faces includes that of their potentials, and spectra wouldn't show it as it stands. Members can differ in their site and coverage, and their own records have the known errors."], "members": [{"member": "Zr(NMe2)4", "note": "1s of C in C8H26N4Zr, bonded to 3 H and N; its sort is unchecked against measurements", "r²SCAN": 290.35, "HSE06": 290.41, "PBEsol": 290.27}, {"member": "Hf(NMe2)4", "note": "1s of C in C8H25HfN4, bonded to 3 H and N; its sort is unchecked against measurements", "r²SCAN": 290.49, "HSE06": 290.55, "PBEsol": 290.45}], "agreement": {"margin": 0.1, "all methods": {"on_each_member's_sign": {"agree": 2, "disagree": 0}, "on_each_pair's_order": {"agree": 1, "disagree": 0}}, "HSE06 against r²SCAN": {"on_each_member's_sign": {"agree": 2, "disagree": 0}, "on_each_pair's_order": {"agree": 1, "disagree": 0}, "mean_difference": 0.06, "mean_absolute_difference_as_percent_of_the_mean_size": 0.0, "mean_absolute_difference_in_changes_between_members_as_percent_of_their_mean_size": 0.0}, "PBEsol against r²SCAN": {"on_each_member's_sign": {"agree": 2, "disagree": 0}, "on_each_pair's_order": {"agree": 1, "disagree": 0}, "mean_difference": -0.06, "mean_absolute_difference_as_percent_of_the_mean_size": 0.0, "mean_absolute_difference_in_changes_between_members_as_percent_of_their_mean_size": 28.6}}}]}